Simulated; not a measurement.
{"formula": "C4H10Cl2N2NiO2", "space_group": "P2_1/c", "property": "effective masses", "method": {"name": "r²SCAN+rVV10 without spin–orbit coupling or phonons, as the bare bands' conductivity masses, averaged over each edge's carriers at 300 K", "program": "The DFT code and BoltzTraP2 26.3.1"}, "notes": ["A carrier's mass is the harmonic mean over directions.", "The distance to the next band is the least at one k-point, among the states within 0.1 eV of the edge.", "A density-of-states mass is that of one band with both spins which would hold as many carriers.", "The moments are held in their order, which a real crystal may have lost at 300 K. Another order, even of nearly the same energy, can halve or double a heavy mass.", "Values are capped at 50 mₑ. A heavier mass is only rough, and the interpolation's noise can make it far too light.", "Coordinates of k are in the reciprocal axes of the conventional cell.", "The remaining notes are on the crystal's structure and ground state.", "Without a U, the gap in r²SCAN+rVV10 of a compound with moments on an open d shell can be several times too narrow.", "r²SCAN+rVV10 can choose the wrong magnetic order, or give one to a crystal that really has none."], "caution": "Some of these results are doubtful; see the notes after them.", "values": {"electron_mass_mₑ": 48, "electron_masses_by_direction_mₑ": {"along b": 34, "normal to the ab plane": 36, "along a": "over 50"}, "electron_density_of_states_mass_mₑ": 14, "effective_density_of_conduction_states_at_300_K_per_cm3": 1.3e+21, "conduction_bottom_at": "zone-boundary point k = (0.5, 0, 0)", "distance_to_the_next_conduction_band_of_its_spin_eV": 0.0, "distance_to_the_conduction_bottom_of_the_other_spin_eV": 1.81, "hole_mass_mₑ": 7.6, "hole_masses_by_direction_mₑ": {"at 2° from c": 5.0, "along b": 5.8, "at 2° from the normal to the bc plane": 46}, "hole_density_of_states_mass_mₑ": 5.1, "effective_density_of_valence_states_at_300_K_per_cm3": 2.9e+20, "valence_top_at": "zone-boundary point k = (0.5, 0, 0)", "distance_to_the_next_valence_band_of_its_spin_eV": 0.0, "distance_to_the_valence_top_of_the_other_spin_eV": 0.05}, "structure": {"cell": {"a": 7.498, "b": 7.75, "c": 8.033, "beta": 97.12}, "sites": [["N", "4e", 0.2172, 0.1506, 0.0754], ["H", "4e", 0.0401, 0.5953, 0.8214], ["H", "4e", 0.0755, 0.574, 0.194], ["H", "4e", 0.4089, -0.0058, 0.6354], ["H", "4e", 0.4224, 0.6548, 0.8055], ["H", "4e", 0.4209, 0.0947, 0.8344], ["Ni", "2a", 0, 0, 0], ["C", "4e", 0.316, 0.2455, 0.6328], ["C", "4e", 0.4394, 0.115, 0.7033], ["O", "4e", 0.045, 0.0285, 0.7557], ["Cl", "4e", 0.1863, 0.7465, 0.0158]], "relaxed_in": "r²SCAN+rVV10", "starting_structure": "a measured one from the Crystallography Open Database"}, "ground_state": {"method": "r²SCAN+rVV10", "program": "dft", "energy_above_hull_meV_per_atom": 186, "magnetic_order": "ferromagnetic", "kind_of_order_is_decided_in_this_method": false}, "notes_on_the_results": {"notes": ["Electrons, whose edge lies at the zone-boundary point k = (0.5, 0, 0): 34.2 mₑ along b, 36.2 normal to the ab plane and 160 along a, with a harmonic mean of 47.6. Their density-of-states mass, that of one band with both spins which would hold as many carriers as all their valleys do, is 14.0 mₑ. At the edge's own wavevector, the next band of its spin lies 0.09 eV higher. Among the states within 0.1 eV of the edge, that vertical distance falls to zero. The other spin's edge lies about 1.81 eV higher.", "The gap of these bands, 3.09 eV, is well under HSE06's, 5.15, but HSE06 can overstate the gaps of such compounds, so either may be the nearer.", "The remaining notes are on the crystal's structure and ground state.", "The magnetic order is undecided, since the lowest states are too close to rank with confidence.", "The gap depends on the order: in r²SCAN+rVV10 and on the same k-points, another state, with opposed spins and no net moment, has a gap that is 0.05 eV wider."], "on_the_method": {"known_error": "We have no test on magnets or on crystals of molecules or on bands as narrow as its electrons' and holes', whose masses depend strongly on the functional, and whose real carriers often hop as small polarons."}}, "run_times": {"this_property": ["r²SCAN+rVV10 single point with band energies, 6 runs (42 atoms, 90 k-points, spin-polarised): from 19 s (bands at 40 k-points) to 2.1 min (bands at 320 k-points) on 16 vCPUs, summing to 5.7 min.", "BoltzTraP2, band interpolation and Boltzmann transport (42 atoms, 14 bands, 290 irreducible k-points): 6 s on 4 vCPUs (AMD EPYC).", "Together these used 91 vCPU-minutes."]}}